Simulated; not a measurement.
{"formula": "Hf3FeSi3", "space_group": "C2/m", "property": "orbital make-up of the electronic states", "method": {"name": "r²SCAN, with Löwdin's projections of the states", "program": "our DFT code", "known_error": "In our tests on 61 crystals, our DFT code and VASP agreed within 0.05 eV on a centre and 1 point on a share nine times in ten, but another choice of orbitals often changes a share by 10 to 60% of itself, and typically moves a centre by 0.1 eV, or by 0.3 for an early metal's d and 0.7 for a metal's p."}, "notes": ["Our DFT code projects the states on free atoms' orbitals, made orthogonal by Löwdin's method, and our own script averages over energy, so counts and shares are approximate.", "A shell's centre is the mean energy of the middle 80% of its filled states, over all its element's atoms, and its marks are the means around their 10% and 90% points. Its count includes its share of the bonds, so a formally empty shell has one too.", "Energies are from the Fermi level, and states are counted down to −12 eV, or −17 for Hf 5d and Si 3p. A shell may have gaps between its marks, so its centre is a mean and needn't be a level. Weight in a distant band can pull a mark far out, and the centre too.", "Densities of states are of both spins, and are converged to about 5%, except beside narrow peaks and in dips. Those at the Fermi level are averaged over about 0.1 eV, so beside a steep edge they take in its tail.", "The rest of the states lies in shells that aren't named, such as most elements' outer s, or in no orbital, as between the atoms. Most metals' empty p shells aren't projected on, so their neighbours' counts and shares take in part of that weight.", "These states are calculated without spin–orbit coupling, which would split Hf 5d.", "The remaining notes are on the crystal's structure and ground state.", "r²SCAN puts the magnetic metals Cr, Fe and Co too low in energy beside many of their compounds, so one that has been made can seem unstable, most of all where that element is among its competing phases.", "r²SCAN can give a metal moments that are too large, or that the real one lacks, and can choose the wrong order."], "structure": {"cell": {"a": 9.793, "b": 3.828, "c": 12.762, "beta": 110.49}, "sites": [["Hf", "4i", 0.0248, 0, 0.3791], ["Hf", "4i", 0.1055, 0, 0.9193], ["Hf", "4i", 0.2464, 0, 0.2256], ["Fe", "4i", 0.2616, 0, 0.59], ["Si", "4i", 0.3659, 0, 0.4514], ["Si", "4i", 0.3843, 0, 0.9254], ["Si", "4i", 0.4605, 0, 0.7631]], "relaxed_in": "r²SCAN", "starting_structure": "a calculated one from the Alexandria database"}, "values": {"filled_shells": {"Hf 5d": {"electrons_per_atom": 3.2, "centre_eV": -2.6, "lower_mark_eV": -7.1, "upper_mark_eV": -0.5}, "Fe 3d": {"electrons_per_atom": 7.0, "centre_eV": -2.14, "lower_mark_eV": -4.2, "upper_mark_eV": -0.6}, "Si 3p": {"electrons_per_atom": 3.0, "centre_eV": -3.88, "lower_mark_eV": -7.3, "upper_mark_eV": -1.7}}, "states_at_the_fermi_level_per_eV_per_atom": 0.41, "mean_states_per_eV_per_atom_in_ranges_from_the_fermi_level": {"−1.5 to 0 eV": 0.64, "−0.3 to 0 eV": 0.47, "0 to 0.3 eV": 0.39, "0 to 1.5 eV": 0.45}, "shares_at_the_fermi_level_percent": {"Hf 5d": 52, "Fe 3d": 32, "Si 3p": 10, "the rest": 7}, "states_at_the_fermi_level_per_eV_per_atom_of_its_element": {"Hf 5d": 0.49, "Fe 3d": 0.9, "Si 3p": 0.092}}, "ground_state": {"method": "r²SCAN", "program": "our DFT code", "energy_above_hull_meV_per_atom": 8, "magnetic_order": "antiferromagnetic"}, "notes_on_the_results": {"notes": ["Within 1.5 eV of the Fermi level the density of states, per eV and atom and averaged over about 0.1 eV, is highest (0.92) at −1.40 eV. Within 1.5 eV of the Fermi level it is lowest (0.37) at +0.10 eV."]}, "run_times": {"this_property": ["Our DFT code, r²SCAN single point with density of states (28 atoms, 105 k-points, 780-point k-mesh for the density of states, spin-polarised): 7.7 min on 16 vCPUs (AMD EPYC)."]}}